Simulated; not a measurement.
{"formula": "Sr2Zr7O16", "space_group": "R-3", "property": "Seebeck coefficient against doping and temperature", "of": {"carriers": "electrons"}, "method": {"name": "Boltzmann equation at a constant relaxation time, on r²SCAN's bands with spin–orbit coupling", "program": "The DFT code and BoltzTraP2 26.3.1", "known_error": "In our only tests with gaps over 1 eV in r²SCAN, on three oxides and TiCoSb, whose gaps reach 2.2 eV, it fell short of all 14 measured coefficients, typically by a third. Our checks add no k-points between the lines that a note describes, so a value can occasionally be off by several times what they show, above all where many bands cross near an edge, as in a supercell."}, "notes": ["Each mass is that of one parabolic band with as many electrons and the same conductivity or Seebeck coefficient.", "The values without an axis are for grains of all orientations side by side.", "While one sign of carrier conducts, the coefficient depends on how the relaxation time changes with energy, and not on its length. The second set of values has scattering in proportion to the density of states, which in doped crystals missed measurements by more, nearly always falling short, and sometimes had the wrong sign.", "Doping only moves the Fermi level in the static crystal's bands, which is crude at 10²¹ per cm³. Phonon drag and polarons are left out, and whether the crystal can be so doped or so heated isn't calculated.", "The remaining notes are on the crystal's structure and ground state.", "The gap in r²SCAN is typically 20 to 30% too narrow, by our tests."], "caution": "Some of these results are doubtful; see the notes after them.", "values": {"net_doping_per_cm3": [1e+18, 1e+19, 1e+20, 1e+21], "seebeck_coefficient_microvolt_per_K": {"300 K": [-749, -550, -352, -156], "600 K": [-814, -615, -417, -221], "900 K": [-846, -648, -449, -251]}, "seebeck_coefficient_with_scattering_by_density_of_states_microvolt_per_K": {"300 K": [-735, -537, -338, -144], "600 K": [-807, -609, -411, -216], "900 K": [-842, -644, -445, -248]}, "seebeck_coefficient_by_axis_microvolt_per_K": {"a": {"300 K": [-776, -577, -379, -183], "600 K": [-834, -636, -437, -239], "900 K": [-858, -660, -461, -262]}, "c": {"300 K": [-734, -536, -337, -139], "600 K": [-799, -600, -402, -206], "900 K": [-836, -638, -439, -242]}}, "conductivity_over_relaxation_time_1e18_per_ohm_m_s": {"300 K": [0.0076, 0.076, 0.76, 6.8], "600 K": [0.0059, 0.058, 0.58, 5.5], "900 K": [0.005, 0.05, 0.5, 4.8]}, "conductivity_over_relaxation_time_by_axis_1e18_per_ohm_m_s": {"a": {"300 K": [0.004, 0.04, 0.4, 3.9], "600 K": [0.0037, 0.037, 0.37, 3.7], "900 K": [0.0034, 0.034, 0.34, 3.3]}, "c": {"300 K": [0.015, 0.15, 1.5, 13], "600 K": [0.01, 0.1, 1.0, 9.2], "900 K": [0.0081, 0.081, 0.81, 7.6]}}, "fermi_level_above_the_conduction_band_bottom_eV": {"300 K": [-0.18, -0.12, -0.06, 0.01], "600 K": [-0.4, -0.28, -0.16, -0.03], "900 K": [-0.63, -0.45, -0.27, -0.08]}, "conductivity_mass_in_electron_masses": {"300 K": [3.7, 3.7, 3.7, 4.1], "600 K": [4.8, 4.8, 4.8, 5.1], "900 K": [5.7, 5.7, 5.7, 5.9]}, "seebeck_mass_in_electron_masses": {"300 K": [7.2, 7.2, 7.1, 6.4], "600 K": [6.0, 6.0, 5.9, 5.7], "900 K": [5.1, 5.1, 5.1, 4.9]}, "highest_power_factor_over_relaxation_time_1e10_W_per_m_K2_s": {"300 K": 17, "600 K": 27, "900 K": 30}, "doping_at_that_power_factor_per_cm3": {"300 K": 7e+20, "600 K": 1e+21, "900 K": 1e+21}, "seebeck_coefficient_at_that_power_factor_microvolt_per_K": {"300 K": -184, "600 K": -221, "900 K": -251}, "gap_of_these_bands_eV": 4.58}, "structure": {"cell": {"a": 6.417, "c": 26.833}, "sites": [["Sr", "6c", 0, 0, 0.3335], ["Zr", "3a", 0, 0, 0], ["Zr", "18f", 0.0015, 0.3715, 0.885], ["O", "6c", 0, 0, 0.2367], ["O", "6c", 0, 0, 0.4283], ["O", "18f", 0.0057, 0.2802, 0.9577], ["O", "18f", 0.0135, 0.2898, 0.1367]], "relaxed_in": "r²SCAN", "starting_structure": "a calculated one from the Materials Project"}, "ground_state": {"method": "r²SCAN", "program": "dft", "energy_above_hull_meV_per_atom": 0, "magnetic_order": "none"}, "notes_on_the_results": {"notes": ["The bands have a gap of 4.58 eV, against a gap of 4.58 eV without spin–orbit coupling.", "Within 0.3 eV of their bottom, the conduction bands have minima at the zone-boundary point k = (0, 0.5, 1) (3 valleys), at a point near k = (0.65, −0.36, 0.68) (6 valleys, 0.07 eV higher), at a point near k = (0.31, −0.07, 1.33) (6 valleys, 0.17 eV higher) and at the zone-boundary point k = (0, 0, 1.5) (one valley, shared by 2 bands, 0.27 eV higher). Here k is in the reciprocal axes of the conventional cell. Valleys with a barrier of under 15 meV between them count as one. Where two bands cross, the interpolation can make the crossing look like a valley.", "The sums count the calculated bands' states within 1.2 eV of the band edges, with BoltzTraP2's limit on the Fermi function's argument (fd._FD_XMAX) set to 60. For the second set, our script finds the mean squared velocity at each energy in bins of 0.005 meV, on up to eight randomly shifted k-meshes.", "BoltzTraP2 interpolated the bands from 514 k-points that symmetry leaves distinct, and misses further points near the edges by about 1 meV. The crystal's lattice planes lie up to 8.9 Å apart, so each k-point near a band edge was put on a line of 16 across the zone, at right angles to those planes. As a check, the sums were repeated with lines of half as many, and with a Fourier series that is smoother from one line to the next, each time with other random shifts. That changes the given tables of Seebeck coefficients and conductivities by 2% or less, with a coefficient's size taken as at least 86 μV/K and at most 500.", "The highest power factor is sought among the dopings of 10¹⁷ to 10²¹ per cm³ that give the coefficient the carriers' own sign, and leave the Fermi level within 0.5 eV of the gap. At 600 and 900 K it is still rising at one of those limits."]}, "run_times": {"this_property": ["r²SCAN+SOC single point with band energies, 5 runs (25 atoms, 32 k-points): from 38 s (bands at 35 k-points) to 1.8 min (bands at 125 k-points) on 16 vCPUs, summing to 7.5 min.", "BoltzTraP2, band interpolation and Boltzmann transport, 3 runs (25 atoms, 28 bands): from 47 s to 66 s (both of those: 514 irreducible k-points) on 4 vCPUs (Intel Xeon), summing to 2.7 min.", "BoltzTraP2, band interpolation and search for valleys (25 atoms, 28 bands, 144 irreducible k-points): 4 s on 4 vCPUs (AMD EPYC).", "Together these used 2.2 vCPU-hours."]}}